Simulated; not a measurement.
{"formula": "Sr2PdZnGa2", "space_group": "Ibam", "property": "optical response and colour of a metal", "method": {"name": "r²SCAN", "program": "dft", "known_error": "In our tests on 21 metals, its reflectance near 633 nm missed the measured one by 4 percentage points in the median, but by 19 to 28 in copper, TiN and AuAl₂, and in an earlier test by 38 in VN."}, "notes": ["The spectrum is that of independent particles, without local fields or spin–orbit coupling. The free electrons' damping isn't calculated, but taken as 0.1 eV. The transitions between bands are smeared by 0.1 eV, and their lifetimes, which would smooth peaks and dips, are left out.", "A reflectance is a flat surface's at normal incidence, and the colour is that of its mirror reflection in daylight. They and ε are means over polarisations. The film is free-standing and has that mean ε, and the sunlight is AM1.5G. The sphere is far smaller than the wavelength, and a value for a range is a mean over photon energy.", "The lowest plasmon is taken as the first energy at which ε₁ rises through zero with an ε₂ under 2, or under 5 if that zero is sharp. The strongest peak of energy loss can lie far higher. Over 8 eV ε₁ often grazes zero, so the plasmon can be many eV wide, and another zero could have counted. Its energy hasn't been tested against measurement."], "structure": {"cell": {"a": 6.32, "b": 14.581, "c": 6.368}, "sites": [["Sr", "8j", 0.2485, 0.3399, 0], ["Pd", "4a", 0, 0, 0.25], ["Zn", "4b", 0.5, 0, 0.25], ["Ga", "8j", 0.247, 0.091, 0]], "relaxed_in": "r²SCAN", "starting_structure": "a calculated one from the Alexandria database"}, "values": {"unscreened_plasma_energy_of_free_electrons_eV": 3.17, "least_unscreened_plasma_energy_over_polarisations_eV": 2.18, "polarisation_of_plasmon_and_onset": "along a", "lowest_plasmon_eV": 11.0, "interband_onset_eV": null, "reflectance_percent": {"450 nm": 53, "550 nm": 59, "633 nm": 59, "650 nm": 59}, "permittivity_at_633_nm": {"ε1": -4.5, "ε2": 16}, "interband_ε2": {"0.5 eV": 78, "0.75 eV": 34, "1 eV": 21, "1.25 eV": 15, "1.5 eV": 20, "2 eV": 16, "3 eV": 6.2, "5 eV": 4.5}, "plasmonic_quality_−ε1/ε2_at_633_nm": 0.28, "colour_CIELAB": {"L*": 81, "a*": -3, "b*": 6, "C*": 6}, "sunlight_absorbed_by_an_opaque_piece_percent": 40, "daylight_through_a_10_nm_film_percent": 31, "width_of_hyperbolic_range_eV": 0.0, "absorption_of_a_small_sphere_in_water_um2_per_um3": {"400 to 700 nm": 28, "700 to 1350 nm": 6.3}, "mean_interband_ε2_from_800_to_2500_nm": 28}, "ground_state": {"method": "r²SCAN", "program": "dft", "energy_above_hull_meV_per_atom": 63, "magnetic_order": "none"}, "notes_on_the_results": {"notes": ["The free electrons' plasma energy is 3.17 eV (3.7 along a, 2.2 along b and 3.5 along c). The plasmon is given for light polarised along a, where the crystal conducts best. With the transitions between bands, the lowest plasmon lies at 11.00 eV, where that polarisation's ε₁ rises through zero and ε₂, with the free electrons' part, is 0.66.", "For light polarised along a, the ε₂ of the transitions between bands is already over 1 at 0.3 eV, the lowest energy that is looked at, so no onset is given. A clear window, in which it stays under 1 just above the plasmon, is looked for only where the plasmon lies under 5 eV.", "At 633 nm, by axis, ε is −8.5 + 11i along a, 2.3 + 22i along b and −7.4 + 16i along c. Depending on the polarisation, it reflects 64% along a, 53% along b and 61% along c, a contrast of 11 points.", "The absorption of a small sphere of it in water has no strong, clear peak between 0.5 and 5 eV, but rises to 95 μm² per μm³ by 5 eV. The sphere's plasmon needs ε₁ near −3.5 and a small ε₂.", "From 1.16 eV to 2.12 eV, ε₁ is negative for one polarisation and positive for another, and that is the widest of several such stretches. But to count as hyperbolic it has to be larger in size than ε₂ in both, and no such range is 0.05 eV wide. Within that stretch it comes nearest at 1.31 eV, where ε is −6.5 + 19i along a, 6.9 + 12i along b and −9.7 + 17i along c."]}, "run_times": {"this_property": ["r²SCAN single point with independent-particle optics (12 atoms, 200 k-points, 100-point k-mesh for the optics, 189 bands, k·p interpolation between the k-points): 1.9 min on 4 vCPUs (AMD EPYC)."]}}